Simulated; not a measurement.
{"formula": "Cu3TiCl2F6", "space_group": "C2/m", "property": "magnetic ground state among collinear orders", "method": {"name": "r²SCAN+U (U = 1.4 eV on Ti)", "program": "dft", "known_error": "On oxides and halides with a U in our tests, it told rightly whether a magnet has a net moment or is an antiferromagnet in 158 of 184, missed measured ordered moments by 0.3 μB on average, and gave an order to 10 of 11 that really have none. Its competing phases and elements may have used any of our builds. Put on one zero, their energies agreed within 0.13 meV per atom in nine of ten, but about one magnetic run in fifty ended in another state."}, "notes": ["The moments are spins alone, and a site's is that within a sphere whose radius is about 0.4 of its atom's shortest bond.", "A label such as Cu1 counts that element's sites, in the structure's order.", "r²SCAN binds monovalent Cu in halides too weakly against divalent Cu and the metal, by 0.3 to 0.5 eV for each Cu atom in our tests against measurement. So it makes the real CuCl, CuBr and CuI unstable, and halides with less Cu too stable."], "caution": "Some of these results are doubtful; see the notes after them.", "structure": {"cell": {"a": 14.699, "b": 5.514, "c": 4.864, "beta": 96.6}, "sites": [["Cu", "2a", 0, 0, 0], ["Cu", "4f", 0.25, 0.25, 0.5], ["Ti", "2d", 0, 0.5, 0.5], ["Cl", "4i", 0.1946, 0, 0.1851], ["F", "4i", 0.3857, 0, 0.6221], ["F", "8j", 0.0392, 0.2528, 0.7583]], "relaxed_in": "r²SCAN+U (U = 1.4 eV on Ti)", "starting_structure": "a calculated one from the Alexandria database"}, "values": {"magnetic_order": "ferromagnetic", "kind_of_order_is_decided_in_this_method": false, "net_moment_μB_per_formula_unit": 1.0, "magnetisation_T": 0.06, "site_moments_μB": {"Cu1": 0.57, "Cu2": 0.14}, "spin_polarisation_at_fermi_level_percent": -100, "whole_band_gap_of_the_insulating_spin_eV": 1.73, "list_of_orders": [{"order": "parallel spins", "energy_meV_per_magnetic_atom": 0}, {"order": "spins opposed in none of the Cu1–Cu1 pairs at 4.86 Å, none at 5.51 Å and all at 7.85 Å", "energy_meV_per_magnetic_atom": 0.8}, {"order": "parallel spins with other moments on Cu", "energy_meV_per_magnetic_atom": 1.5}, {"order": "spins opposed in half of the Cu1–Cu1 pairs at 4.86 Å, none at 5.51 Å and none at 7.85 Å", "energy_meV_per_magnetic_atom": 9.1}, {"order": "spins opposed in all of the Cu1–Cu1 pairs at 4.86 Å, all at 5.51 Å and half at 7.85 Å", "energy_meV_per_magnetic_atom": 23}]}, "ground_state": {"method": "r²SCAN+U", "program": "dft", "energy_above_hull_meV_per_atom": 44}, "notes_on_the_results": {"notes": ["By their coarse meshes of k-points, the list's energies can be several meV off.", "The polarisation is averaged over about 0.1 eV, and is negative since it favours the minority spin.", "The magnetic order is undecided, since the lowest states are too close to rank with confidence. One of them has a net moment of 0.3 μB per formula unit, and the values are for another.", "This is the lowest state found from 14 collinear starts. The list's distances and energies, per magnetic atom, are from rougher runs with fewer k-points, on the structure relaxed from parallel spins. With the full k-points, and relaxed only where that promised a gain, the best other state lies 0.7 meV per magnetic atom higher. The list leaves out further states, from +27 up. The atoms that count as magnetic here are 1/3 of the Cu.", "The ground state's Fermi level lies about 0.3 eV below a gap of about 1.2 eV, with 1 hole between them for every 12 atoms. It is a half-metal, with its gap in the majority spin.", "The crystal comes out as a metal with its U, which suits insulators: a U favours moments, and an order of charges or orbitals that would open a gap can be missed."]}}